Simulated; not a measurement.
{"step": "Ir(MeCp)(chd)* + O* → Ir(cyclo[CH2CHCHCHCHCH])(MeCp)* + OH*", "abbreviations": {"MeCp": "methylcyclopentadienyl, C6H7", "chd": "1,3-cyclohexadiene, C6H8"}, "face": "Ir(211)", "about": "Part of a network of reactions for the thermal atomic layer deposition of Ir on itself. The slab was cut from the crystal at rev-vdW-DF2's lattice (a = 3.859 Å), and is 8.5 Å thick, with its lowest 50% of atoms held. It has (111) terraces three atoms wide, between (100) steps. In rev-vdW-DF2's tests of this slab with Cl, CO and an adatom, a finer k-mesh than the energies' moved an energy of adsorption by up to 0.008 eV (0.4%), a wider cell (where the site was the same) by 0.009 eV (0.5%), and more held layers by 0.02 eV (1.2%), where the percentages are of those energies' mean size.", "method": "Plane-wave PAW DFT in our DFT code. rev-vdW-DF2 made the structures and vibrations, from starts that learned potentials proposed, and r²SCAN+rVV10, optB88-vdW and RPBE are single points on those structures. optB88-vdW is close kin to rev-vdW-DF2, so their agreement shows little, and RPBE has no dispersion, so it binds large fragments too weakly. A star marks what is adsorbed. Each fragment is alone in its cell on a clean face, where a film that grows is crowded and rough. Energies are electronic, with no zero-point energy unless they say so. The slab is Ir120, with its lowest 60 atoms held, in a cell of 1.82 nm² by 27.5 Å, with a dipole correction. Its k-mesh is 2×2 shifted for structures and 2×2 shifted for energies, which are extrapolated from a Gaussian smearing of 0.2 eV. Each energy had a search for lower electronic states. rev-vdW-DF2's also tested for a magnet, and the other methods have spin only where it found one. Wavenumbers are with the slab held still, so by the reduced mass the stretch of a bond to one of its atoms is too low, by up to about half where that atom is much the lighter. Reactants and products are each at their lowest found, and apart, from runs that aren't among those timed here. For a metal complex that any cycle doses, a whole silane, H2, O2, O3 and N2O, that is only among the forms in which it lands from the gas. Atoms count as bonded within 1.22 times the sum of their covalent radii plus 0.1 Å, and hollows of different stacking aren't told apart.", "search": "The learned potential PET-MAD began 18 scans and 40 guesses with the bonds half made, and refined the lowest, which it also tried at 24 other places. Another learned potential climbed from 32 copies of the lowest tops. DFT tried 1 of the lowest paths, and a lower one may exist. Moves between sites and conformers are taken to be faster than the step. One calculator jumped between all these structures, which is the likely cause of any warning on its trajectory's energy.", "known_errors": ["Against 15 barriers of small molecules on Ru, Rh, Ir and NiAl, derived from measurements (three are those of functionals that match molecular beams, one of them RPBE), the mean absolute error was 0.41 eV (46% of the mean size) in rev-vdW-DF2, 0.50 (55%) in r²SCAN+rVV10, 0.35 (39%) in optB88-vdW and 0.16 (18%) in RPBE. On average rev-vdW-DF2 put the 7 from the gas 0.56 eV (77%) too low, the 5 splittings on the surface 0.29 eV (31%) too low and the 3 recombinations 0.28 eV (22%) too high. In rev-vdW-DF2, 29 differences between them of over 0.2 eV (0.87 on average) were 58% off, and 86% had the right sign. So rev-vdW-DF2 missed our pass mark (0.2 eV and 25%, with differences under 50% off and 85% right in sign). RPBE met it. Trends between faces are barely tested. No measured case had a halogen, a precursor or a large ligand, or was on Mo or a silicide.", "In all 26 whole reactions that were checked against tabulated enthalpies (of metal halides, carbonyls and RuO₄), all four methods put the way from the gaseous precursor to the film too far uphill, by a mean 1.6 to 1.9 eV a molecule (47% to 57% of the mean size). Their spread doesn't show this error, and how it's shared among the steps is unknown.", "A random 162 steps were searched again on PET-MAD alone, about three times as hard and from another seed. In rev-vdW-DF2 its top was over 0.1 eV lower (about 14% of a typical barrier) in 24, and that much higher in 11. Only 10 of the lower ones were converged saddles that lead to the products, and those were at most 0.5 eV lower.", "As a test of the program alone, VASP made r²SCAN+rVV10 single points on the same structures for 1099 steps of smaller fragments without spin. Its barriers differed from our DFT code's by a mean 0.004 eV (0.6% of their mean size), and by at most 0.03."], "outcome": "The top is a saddle that was converged on DFT's forces, with a negative curvature along its mode. DFT relaxations from its two sides gave the structures before and after it. Those could stop at 0.05 eV/Å, so either may be a shelf and no true minimum.", "top_above_the_reactants_eV": {"rev-vdW-DF2": 1.8, "r²SCAN+rVV10": 1.8, "optB88-vdW": 1.92, "RPBE": 2.12, "range": "0.32 eV, 17% of their mean size (0.12 eV without RPBE)"}, "reaction_energy_eV": {"rev-vdW-DF2": -0.95, "r²SCAN+rVV10": -1.11, "optB88-vdW": -0.91, "RPBE": -0.97, "range": "0.20 eV, 20% of their mean size (0.20 eV without RPBE)", "signs": "agree"}, "rates": {"about": "By transition-state theory, at kT/h over the highest in free energy of the top and the two sides, with no tunnelling, diffusion or count of equivalent paths. Where two fragments meet, a constant is per site, and is to be multiplied by both coverages. The adsorbate's atoms vibrate harmonically on a rigid slab, with imaginary modes and those under 50 cm⁻¹ raised to that, which understates the entropy of what is loosely bound.", "°C": [200, 300, 400], "forward": {"rev-vdW-DF2_zero_point_change_to_the_top_eV": -0.11, "rev-vdW-DF2_prefactor_over_the_top_at_300_°C_per_s": "1.7e+12", "log10_rate_constant_per_s": {"rev-vdW-DF2": [-5.7, -2.6, -0.4], "r²SCAN+rVV10": [-5.8, -2.6, -0.4], "optB88-vdW": [-7.0, -3.7, -1.3], "RPBE": [-9.2, -5.4, -2.8], "range": [3.5, 2.8, 2.4], "range_without_RPBE": [1.3, 1.1, 0.9]}}, "backward": {"rev-vdW-DF2_zero_point_change_to_the_top_eV": -0.15, "rev-vdW-DF2_prefactor_over_the_top_at_300_°C_per_s": "7.5e+11", "log10_rate_constant_per_s": {"rev-vdW-DF2": [-15.8, -11.0, -7.6], "r²SCAN+rVV10": [-17.5, -12.4, -8.8], "optB88-vdW": [-16.7, -11.7, -8.2], "RPBE": [-19.5, -14.0, -10.2], "range": [3.7, 3.0, 2.6], "range_without_RPBE": [1.7, 1.4, 1.2]}}}, "in_rev-vdW-DF2": {"apart": {"Ir(MeCp)(chd)*": "Ir to 5 Ir; C to 1 Ir (×7)", "O*": "O to 2 Ir", "Ir(cyclo[CH2CHCHCHCHCH])(MeCp)*": "Ir to 5 Ir; C to 1 Ir (×7)", "OH*": "O to 2 Ir"}, "along_the_path": {"before": {"eV_against_the_top_on_the_structures_mesh": -0.64, "parting_C21–H22_Å": 1.2, "forming_H22–O29_Å": 2.69, "bonded": "Ir to 5 Ir; C to 1 Ir (×6); H to 1 Ir; O to 3 Ir"}, "top": {"eV_against_the_top_on_the_structures_mesh": 0.0, "parting_C21–H22_Å": 1.39, "forming_H22–O29_Å": 1.47, "bonded": "Ir to 5 Ir; C to 1 Ir (×6); H to 1 Ir; O to 2 Ir"}, "after": {"eV_against_the_top_on_the_structures_mesh": -0.96, "parting_C21–H22_Å": 2.3, "forming_H22–O29_Å": 0.98, "bonded": "Ir to 5 Ir; C to 1 Ir (×6); O to 2 Ir"}}, "at_the_top": {"bonds_to_the_slab_Å": {"Ir1–Ir(s)": [2.64, 2.72, 2.79, 2.85, 2.91], "C6–Ir(s)": [2.18], "C9–Ir(s)": [2.12], "C11–Ir(s)": [2.15], "C13–Ir(s)": [2.23], "C19–Ir(s)": [2.11], "C21–Ir(s)": [2.29], "H22–Ir(s)": [1.92], "O29–Ir(s)": [2.04, 2.08]}, "own_bonds_Å": {"C2–C6": 1.51, "Ir1–C7": 2.32, "C6–C7": 1.54, "C7–C9": 1.52, "C9–C11": 1.52, "C6–C13": 1.45, "C11–C13": 1.48, "Ir1–C15": 2.14, "Ir1–C17": 2.26, "C15–C17": 1.42, "C17–C19": 1.48, "C19–C21": 1.48, "C21–H22": 1.39, "C21–C24": 1.53, "Ir1–C27": 2.2, "C15–C27": 1.44, "C24–C27": 1.51}, "bader_charge_e": -0.72, "bader_charges_e": {"Ir1": 0.26, "C2": 0.01, "C6": -0.07, "C7": -0.09, "C9": -0.09, "C11": -0.11, "C13": -0.12, "C15": -0.08, "C17": -0.05, "C19": -0.1, "C21": -0.14, "C24": 0.06, "C27": -0.08, "O29": -0.83}, "work_function_eV": {"clean": 5.53, "with_it": 4.45}, "d_band_centre_of_the_bonded_atoms_when_clean_eV": -2.11, "largest_move_of_a_slab_atom_Å": 0.18, "wavenumbers_cm-1": "1207i 67 89 106 115 130 149 171 186 194 220 245 276 279 310 329 340 363 367 410 443 450 488 533 541 566 570 587 601 619 712 773 777 782 821 843 846 849 877 887 901 906 923 932 967 969 981 987 992 1003 1048 1070 1088 1114 1118 1128 1166 1175 1184 1205 1226 1256 1281 1287 1326 1331 1344 1356 1401 1413 1415 1428 1434 2774 2847 2874 2875 2902 2985 2999 3005 3013 3015 3035 3039 3075 3127", "structure_Å": "Ir1 0.00 0.00 0.99; C2 3.60 0.44 2.77; H3 4.68 0.61 2.83; H4 3.43 -0.55 2.32; H5 3.21 0.41 3.81; C6 2.92 1.54 1.99; C7 1.39 1.62 1.90; H8 1.02 1.57 2.94; C9 1.16 3.02 1.38; H10 0.17 3.45 1.59; C11 2.36 3.87 1.79; H12 2.19 4.70 2.49; C13 3.43 2.90 2.08; H14 4.32 3.16 2.65; C15 0.39 -0.84 2.93; H16 1.35 -0.58 3.36; C17 0.23 -1.97 2.08; H18 1.12 -2.56 1.80; C19 -1.07 -2.64 1.92; H20 -1.02 -3.75 2.07; C21 -2.31 -1.97 2.39; H22 -3.11 -1.27 1.49; H23 -3.08 -2.67 2.73; C24 -2.11 -0.75 3.29; H25 -2.96 -0.06 3.19; H26 -2.11 -1.11 4.34; C27 -0.80 -0.04 3.04; H28 -0.71 0.92 3.57; O29 -4.05 -0.20 1.17; Ir(s) -0.37 1.21 -1.32; Ir(s) 0.22 -1.48 -1.36; Ir(s) 2.10 0.25 -0.72; Ir(s) -1.95 -1.97 0.13; Ir(s) -2.58 0.76 0.06; Ir(s) 3.90 2.00 0.10; Ir(s) 1.52 2.99 -0.71; Ir(s) 3.33 4.75 0.08; Ir(s) -4.45 -1.03 -0.65"}}, "notes": ["Whatever has over nine atoms other than H is in a wider cell than the rest. Each energy is taken against its own cell's clean slab."], "doubts": ["Some of these results are doubtful; see the notes after them."], "notes_on_the_results": {"doubts": ["Ir(MeCp)(chd)* has a ring that lies on the slab, and holds its Ir by only one carbon, so it's well on the way to splitting.", "Ir(cyclo[CH2CHCHCHCHCH])(MeCp)* has a ring that lies on the slab, and holds its Ir by only one carbon, so it's well on the way to splitting.", "Ir(cyclo[CH2CHCHCHCHCH])(MeCp)* has a pose 0.35 eV lower in rev-vdW-DF2 that counts as broken, though its Ir–C distance is only 2.71 Å, so its energy depends on where a bond is taken to end."]}, "run_times": ["a search for a fragment's poses with the learned potential PET-MAD (148 atoms): 3,500 s on 16 vCPUs (Intel Xeon).", "a search for a step's saddles with the learned potential PET-MAD (149 atoms): 3,289 s on 16 vCPUs (AMD EPYC).", "rev-vdW-DF2 search for a saddle and its ends in our DFT code, with the learned potential PET-MAD choosing the steps (149 atoms): 1,663 s on 16 vCPUs (AMD EPYC).", "rev-vdW-DF2 relaxation of a slab in our DFT code (120 atoms): 117 s on 16 vCPUs (AMD EPYC).", "rev-vdW-DF2 single point on a slab in our DFT code, with a search for lower electronic states, 3 runs (120 to 149 atoms): 104 to 699 s each on 16 vCPUs (AMD EPYC).", "r²SCAN+rVV10 single point on a slab in our DFT code, with a search for lower electronic states, 2 runs (120 to 149 atoms): 311 to 319 s each on 16 vCPUs (AMD EPYC).", "optB88-vdW single point on a slab in our DFT code, with a search for lower electronic states, 2 runs (120 to 149 atoms): 120 to 333 s each on 16 vCPUs (AMD EPYC, Intel Xeon).", "RPBE single point on a slab in our DFT code, with a search for lower electronic states, 2 runs (120 to 149 atoms): 76 to 175 s each on 16 vCPUs (AMD EPYC, Intel Xeon).", "searches for saddles and their ends with a learned potential, and not DFT (149 atoms): 24 s on one shared H100.", "rev-vdW-DF2 force constants of an adsorbate by finite differences in our DFT code, 5 runs (149 atoms): 1,242 to 3,306 s each on 16 vCPUs (AMD EPYC, Intel Xeon)."]}